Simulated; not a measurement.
{"formula": "SrTcO3", "space_group": "Pnma", "property": "lattice thermal conductivity", "of": {"temperature_K": 300}, "method": {"name": "the phonons' Boltzmann equation with three-phonon, four-phonon and isotope scattering but none by spins, and wave-like tunnelling between branches, on forces from r²SCAN", "program": "The DFT code, phono3py 4.13 and FourPhonon 1.3, with our own scripts for the force constants", "known_error": "In our test of r²SCAN near 300 K on 44 crystals that are bonded in three dimensions, it lay typically 13% above single crystals' measured values and 50% above polycrystals', and one in ten was off by a factor of 2. None of those was a metal or a magnet, or held hydrogen."}, "notes": ["The crystal is taken as perfectly ordered, and any mixing of its elements on one kind of site, as in a solid solution, would usually lower the conductivity, and greatly if their masses differ widely.", "The conductivity is a mean over directions, for the perfect lattice as it is at 0 K, whether or not that survives to this temperature.", "The force constants were fitted to the forces in 70 randomly displaced supercells, with Born charges found by perturbation theory with PBEsol+U, on the crystal as relaxed in that, with a U of 3.5 eV on Tc.", "The forces are those of the antiferromagnetic state that was calculated, at 0 K. Heat that the spins carry is left out, and so is their scattering of phonons. That scattering would lower the lattice's part, above all where the spins are disordered. In our test at 300 K, MnF₂, MnO and MnTe, and NiO and Fe₂O₃ with a U, came out at 0.7 to 1.4 times their measured conductivities, but Cr₂O₃ at 3.4 times.", "The strongest bonds set the cubic forces' share, which says little of a loosely held atom.", "The carriers' medians are weighted by the heat that each mode carries, and that of the free path needn't be the product of the other two. These medians follow whichever modes still carry the heat, so more scattering can raise them.", "Branches are counted from the lowest at each wavevector.", "The phonons' mesh has 405 wavevectors, and a listed mode's share of the heat is that of all its equivalent wavevectors together. The modes nearest Γ also stand for the longer waves that the mesh misses, so their shares, and those of the lowest frequencies, depend on the mesh.", "Tunnelling between branches is in the conductivity, and is left out of the shares of the heat and of the medians.", "An element's sites are numbered in the order in which the structure lists them.", "The heat capacity and the diffusivity too are the vibrations' alone.", "Tc is taken as one isotope, and the defects that radioactive decay leaves in a real crystal, which lower its conductivity, are left out.", "Wavevectors q are in the reciprocal axes of the conventional cell.", "The remaining notes are on the crystal's structure and ground state.", "r²SCAN can choose the wrong magnetic order, or give one to a crystal that really has none."], "caution": "The crystal's structure or ground state is in some doubt; see the notes after the results.", "values": {"conductivity_W_per_m_K": 5.0, "conductivity_by_axis_W_per_m_K": {"a": 5.4, "b": 4.4, "c": 5.0}, "isotopically_pure_conductivity_W_per_m_K": 5.0, "conductivity_in_100_nm_grains_W_per_m_K": 3.9, "conductivity_by_axis_within_one_100_nm_grain_W_per_m_K": {"a": 4.2, "b": 3.6, "c": 3.9}, "frequency_below_which_heat_is_carried_in_100_nm_grains_cm-1": {"50%": 125, "90%": 572}, "percent_of_heat_by_the_lowest_three_branches_in_100_nm_grains": 44, "lattice_thermal_diffusivity_mm2_per_s": 1.8, "isochoric_heat_capacity_MJ_per_m3_K": 2.68, "heat_carriers": {"median_free_path_nm": 12, "median_speed_km_per_s": 3.3, "median_lifetime_ps": 4.5, "percent_of_heat_capacity_that_carries_half_the_heat": 1.7}, "frequency_below_which_heat_is_carried_cm-1": {"50%": 81, "90%": 382}, "percent_of_heat_by_frequency_cm-1": {"0 to 100": 58, "100 to 200": 18, "200 to 300": 12, "300 to 400": 3, "400 to 500": 1, "500 to 600": 4, "600 to 700": 5}, "percent_of_heat_by_branch": {"1": 20, "2": 21, "3": 14, "4": 2, "5": 1, "6": 1, "7 to 60": 41}, "modes_that_carry_the_most_heat": [{"branch": 3, "at": "q = (1/9, 0, 0)", "equivalent_wavevectors": 2, "frequency_cm-1": 45, "speed_km_per_s": 6.6, "lifetime_ps": 31, "percent_of_heat": 4.1}, {"branch": 3, "at": "q = (0, 1/5, 1/9)", "equivalent_wavevectors": 4, "frequency_cm-1": 72, "speed_km_per_s": 6.3, "lifetime_ps": 11, "percent_of_heat": 2.9}, {"branch": 2, "at": "q = (0, 0, 1/9)", "equivalent_wavevectors": 2, "frequency_cm-1": 25, "speed_km_per_s": 3.7, "lifetime_ps": 56, "percent_of_heat": 2.3}, {"branch": 2, "at": "q = (1/9, 0, 1/9)", "equivalent_wavevectors": 4, "frequency_cm-1": 34, "speed_km_per_s": 3.6, "lifetime_ps": 33, "percent_of_heat": 2.3}, {"branch": 3, "at": "q = (0, 0, 1/9)", "equivalent_wavevectors": 2, "frequency_cm-1": 43, "speed_km_per_s": 6.3, "lifetime_ps": 18, "percent_of_heat": 2.2}, {"branch": 2, "at": "q = (0, 1/5, 0)", "equivalent_wavevectors": 2, "frequency_cm-1": 31, "speed_km_per_s": 3.5, "lifetime_ps": 41, "percent_of_heat": 2.2}, {"branch": 1, "at": "q = (1/9, 1/5, 1/9)", "equivalent_wavevectors": 8, "frequency_cm-1": 43, "speed_km_per_s": 3.3, "lifetime_ps": 18, "percent_of_heat": 2.1}, {"branch": 1, "at": "q = (1/9, 0, 1/9)", "equivalent_wavevectors": 4, "frequency_cm-1": 31, "speed_km_per_s": 3.3, "lifetime_ps": 35, "percent_of_heat": 2.1}], "heat_capacity_weighted_anharmonic_linewidth_percent_of_frequency": 2.3, "cubic_forces_at_classical_thermal_displacements_percent_of_harmonic": 15, "four_phonon_percent_of_heat_carrying_phonons_scattering": 10, "tunnelling_percent_of_conductivity": 10}, "structure": {"cell": {"a": 5.58, "b": 7.903, "c": 5.611}, "sites": [["Sr", "4c", 0.0148, 0.25, 0.4976], ["Tc", "4a", 0, 0, 0], ["O", "4c", 0.4962, 0.25, 0.5498], ["O", "8d", 0.2283, 0.5258, 0.7284]], "relaxed_in": "r²SCAN", "starting_structure": "a calculated one from the Materials Project"}, "ground_state": {"method": "r²SCAN", "program": "dft", "energy_above_hull_meV_per_atom": 0, "magnetic_order": "antiferromagnetic"}, "notes_on_the_results": {"notes": ["The conductivity would be 11% higher without four-phonon scattering, and 2% lower in the relaxation-time approximation.", "Our own correction for the longest sound waves, which phono3py's mesh samples poorly, gives 11% of the conductivity.", "The grains' walls are taken to scatter every phonon. The conductivity in grains includes 0.48 W/(m K) of tunnelling, which was calculated again with the walls' scattering added to the modes' widths. The values by axis within one grain include tunnelling.", "Tunnelling isn't calculated again for the mean values without four-phonon scattering and with one isotope of each element, but is held at 0.48 W/(m K).", "By the fitted force constants, the lowest optical mode at Γ is 76 cm⁻¹, with 59% of its kinetic energy on Sr and 41% on O (40% on O2); and the lowest mode of the waves that double the cell, at q = (0, 1/2, 0), is 62 cm⁻¹, moving the atoms mostly along a, with 52% of its kinetic energy on Sr, 30% on O (28% on O2) and 18% on Tc. A mode can be low because its atoms are heavy, so these shares needn't show which atom is held most loosely.", "A separate calculation of its harmonic spectrum, by frozen waves, found no imaginary mode at its own wavevectors.", "The remaining notes are on the crystal's structure and ground state.", "Without a U, the gap in r²SCAN of a compound with moments on an open d shell can be several times too narrow."]}, "run_times": {"this_property": ["Drawing of randomly displaced supercells: 2 s on 4 vCPUs (AMD EPYC).", "r²SCAN single point, 74 runs (spin-polarised): from 16 s (60 atoms, 6 k-points) to 72 s (100 atoms, 12 k-points) on 16 vCPUs, summing to 42 min.", "PBEsol+U single point (20 atoms, 36 k-points, spin-polarised): 15 s on 4 vCPUs (AMD EPYC).", "PBEsol+U single point (20 atoms, 150 k-points, spin-polarised): 15 s on 16 vCPUs (AMD EPYC).", "PBEsol+U relaxation (20 atoms, 36 k-points, spin-polarised, 5 steps): 14 s on 16 vCPUs (AMD EPYC).", "PBEsol+U single point with band energies, 3 runs (20 atoms, 150 k-points, spin-polarised): from 21 s (bands at 38 k-points) to 25 s (bands at 97 k-points) on 16 vCPUs (AMD EPYC), summing to 70 s.", "PBEsol+U DFPT permittivity and Born charges with their ground state (20 atoms, 72 k-points, further k-points of its own for the field's response, spin-polarised): 84 s on 16 vCPUs (AMD EPYC).", "phono3py and FourPhonon, phonon Boltzmann transport with three-phonon scattering and randomly sampled four-phonon processes, after a fit of force constants to given forces (20 atoms, 405 three-phonon q-points): 5.2 min on 16 vCPUs (AMD EPYC).", "Together these used 14 vCPU-hours."]}}